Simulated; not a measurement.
{"formula": "Ta2Pt3Se8", "space_group": "Pbam", "property": "large polarons", "method": {"name": "r²SCAN, by Fröhlich's model and Feynman's solution of it, from the band masses, the Born charges and the vibrations at Γ", "program": "dft", "known_error": "In our tests on six simple semiconductors and halides, the electrons' coupling lay within 20% of the value that follows from measurements in five (listed by Devreese, arXiv:cond-mat/0004497) and was half of it in CuCl (whose measured phonon we took from memory), and holes, edges of d or f bands and compounds of Pb, Bi or Po weren't tested."}, "notes": ["Spin–orbit coupling is left out. Where an edge is made of the levels of Pt or Ta or Se, other than s levels, it can change that carrier's mass severalfold, and the other values change with the mass.", "Masses are in electron masses, at the polar phonons' energy from each band edge, and α is the Fröhlich coupling. The model leaves out short-range forces, which can trap a carrier whatever its α.", "Here k is in the reciprocal vectors of the cell that is given."], "caution": "Some of these results are doubtful; see the notes after them.", "structure": {"cell": {"a": 11.07, "b": 15.297, "c": 3.587}, "sites": [["Pt", "2a", 0, 0, 0], ["Pt", "4g", 0.1441, 0.2778, 0], ["Ta", "4h", 0.2006, 0.8749, 0.5], ["Se", "4g", 0.0308, 0.8418, 0], ["Se", "4g", 0.2216, 0.9996, 0], ["Se", "4h", 0.0667, 0.3747, 0.5], ["Se", "4h", 0.2347, 0.7085, 0.5]], "relaxed_in": "r²SCAN", "starting_structure": "a calculated one from the Materials Project"}, "values": {"electron_frohlich_coupling": null, "electron_polaron_binding_meV": null, "electron_polaron_mass_m_e": null, "hole_frohlich_coupling": null, "hole_polaron_binding_meV": null, "hole_polaron_mass_m_e": null, "mean_longitudinal_polar_phonon_meV": null}, "ground_state": {"method": "r²SCAN", "program": "dft", "energy_above_hull_meV_per_atom": 0, "magnetic_order": "none"}, "notes_on_the_results": {"notes": ["A polar vibration is so soft that the coupling depends on small errors in the forces. The lowest polar one lies at 42 cm⁻¹, and its kinetic energy is 53% Pt and 45% Se. Adding (2.5 meV)² to the square of each vibration's energy changes the coupling by more than our limit of 8%.", "ε∞ is 11.62 and ε₀ is 14.2, and 1/ε∞ − 1/ε₀, as a mean over directions, is 0.0148. The longitudinal polar modes that screen most lie between 6 and 26 meV. One mean stands for them only roughly. Of all this, only ε∞ counts as a value.", "Electrons, at Γ: the conductivity mass is 0.59, and α uses ⟨√m⟩² = 0.66. Summed over the polar modes, α is 0.44, and with a mean phonon of 12 meV the length √(ħ/2mω) is 22.3 Å. The polaron is bound by 5.1 meV, and its mass is 0.64. With the band's anisotropy, the coupling is taken to add to the polaron's mass as α = 0.49 would in a round band. By direction and band, the masses run from about 0.31 to 1.1 or more, so one mass stands for them only roughly. None of these numbers for the electrons counts as a value, since they rest on that soft vibration.", "Holes, at the zone-boundary point k = (0, 0.5, 0): the conductivity mass is 0.84, and α uses ⟨√m⟩² = 0.80, over 2 bands. Summed over the polar modes, α is 0.48, and with a mean phonon of 12 meV the length √(ħ/2mω) is 20.3 Å. The polaron is bound by 5.6 meV, and its mass is 0.92. By direction and band, the masses run from about 0.36 to 1.4 or more, so one mass stands for them only roughly. None of these numbers for the holes counts as a value, since they rest on that soft vibration, and since in r²SCAN another valley at Γ, or a flat stretch of the band, lies within 0.05 eV of their edge, and the model leaves that out.", "The lowest vibration at Γ, at 14 cm⁻¹, is too near zero to tell whether the crystal would distort.", "With so narrow a calculated gap, ε∞ and a light band's mass can be far off, and the polarons' values with them.", "The remaining notes are on the crystal's structure and ground state.", "At its size, the gap in r²SCAN is typically 20 to 40% too narrow, by our tests, and can be under half the real one."]}, "run_times": {"this_property": ["r²SCAN DFPT Γ-point phonons, permittivity and Born charges with their ground state (26 atoms, 40 k-points, further k-points of its own for the field's response): 15 s on one H100 GPU.", "r²SCAN single point with band energies, 5 runs (26 atoms, 40 k-points): from 9 s (bands at 8 k-points) to 69 s (bands at 56 k-points) on 16 vCPUs, summing to 2.6 min.", "Together these used 42 vCPU-minutes and 15 s of an H100."]}}